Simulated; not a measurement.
{"formula": "K3Bi", "space_group": "P6_3/mmc", "property": "relaxed structure and formation energy", "method": {"name": "r²SCAN+rVV10", "program": "dft", "known_error": "On compounds with a large volume per atom in our tests, it missed measured formation enthalpies by 0.06 eV per atom and volumes by 1.7% on average. Its competing phases and elements may have used one too. Put on one zero, their energies agreed within 0.13 meV per atom in nine of ten, but about one magnetic run in fifty ended in another state."}, "notes": ["A learned potential took the relaxation's first steps, and DFT finished it. No distortion of lower symmetry was looked for, except any that an order of spins or orbitals brings, so the crystal may be unstable against one.", "The values with spin–orbit coupling rest on a further run, with no atom moved. All the others leave it out.", "The hull is built from a list of measured and predicted phases of these elements, in the same method. Most of those were relaxed by a learned potential and then loosely by DFT, which in a few left the potential's cell as it was.", "Without spin–orbit coupling, which lowers free atoms of Tl, Pb, Bi and Po, the cohesive energy is too high.", "A label such as K1 counts that element's sites, in the structure's order.", "The formation energy is relative to bcc K and rhombohedral Bi.", "Its two gaps alone don't show whether spin–orbit coupling has inverted the bands.", "Without spin–orbit coupling, the gap in r²SCAN+rVV10 of a compound of Pb, Bi or Po can be far wider than the real one, as it is in PbTe and Bi₂Te₃.", "With spin–orbit coupling a gap in r²SCAN+rVV10 is usually too narrow, unless the bands are inverted, so it needn't be nearer the real one than the gap without."], "caution": "Some of these results are doubtful; see the notes after them.", "structure": {"cell": {"a": 6.127, "c": 10.858}, "sites": [["K", "2b", 0, 0, 0.25], ["K", "4f", "1/3", "2/3", 0.5827], ["Bi", "2c", "1/3", "2/3", 0.25]], "relaxed_in": "r²SCAN+rVV10", "before_relaxation": {"source": "a measured one from the Crystallography Open Database", "space_group": "P6_3/mmc", "cell": {"a": 6.178, "c": 10.933}, "sites": [["K", "2b", 0, 0, 0.25], ["K", "4f", "1/3", "2/3", 0.583], ["Bi", "2c", "1/3", "2/3", 0.25]]}}, "values": {"formation_energy_eV_per_atom": -0.507, "energy_above_hull_meV_per_atom": 0, "cohesive_energy_eV_per_atom": 1.84, "band_gap_eV": 0.44, "gap_is_direct": false, "least_direct_gap_eV": 0.45, "density_g_per_cm3": 3.07, "volume_Å3_per_atom": 44.12, "magnetic_order": "none", "formation_energy_with_spin_orbit_eV_per_atom": -0.499, "band_gap_with_spin_orbit_eV": 0.06, "least_direct_gap_with_spin_orbit_eV": 0.06, "dimensions_of_bonding": 3, "is_polar": false, "nearest_neighbours_Å": {"K–Bi": 3.54}, "neighbours": {"K1": "3 Bi at 3.54 Å and 6 K at 3.98 Å", "K2": "4 Bi (1 at 3.61 and 3 at 3.98 Å) and 7 K (1 at 3.63, 3 at 3.97 and 3 at 3.98 Å)", "Bi": "11 K (3 at 3.54, 2 at 3.61 and 6 at 3.98 Å)"}, "lowest_mixture_of_other_formulas": [{"formula": "K5Bi2", "space_group": "R-3m", "share_of_atoms": 0.875, "formation_energy_eV_per_atom": -0.452, "structure_is_from": "Alexandria"}, {"formula": "K", "share_of_atoms": 0.125}], "energy_above_that_mixture_meV_per_atom": -111}, "measured": ["Measured at an unlisted temperature: a = 6.178 Å and c = 10.933 Å (Zeitschrift für Physikalische Chemie, Abteilung B: Chemie der Elementarprozesse, Aufbau der Materie 37, 323, 1937; COD 1010295). Cells that old were often given in kX units, and so may be 0.2% too short. The relaxed volume is 2.3% smaller. In the measured cell, the relaxed fractional coordinates put every atom within 0.01 Å of its measured place.", "Measured: density 2.98 g/cm³ (hexagonal, calculated density).", "Measured: density 2.98 g/cm³.", "Measured: formation enthalpy -226.5 kJ/mol, or -0.5869 eV/atom.", "Measured: formation enthalpy -226.4 kJ/mol, or -0.5866 eV/atom.", "Measured: volume 45.17 Å³/atom (diffraction)."], "notes_on_the_results": {"notes": ["With a gap as narrow as this crystal's, r²SCAN+rVV10 can put the wrong valley lowest, as it does in Ge.", "Another structure of this formula, one from the Materials Project in space group P6_3cm, is level with the crystal, and has nearly the same volume.", "The relaxed crystal is itself among the listed phases, one from the Materials Project, and the Materials Project or the COD lists a sample in its space group.", "No moments survive from a start with parallel spins.", "The band gap is indirect, from H to Γ. The least direct gap lies at Γ."]}, "run_times": {"relaxation_and_ground_state": ["r²SCAN+rVV10 single point, 2 runs (8 atoms): 7 s (48 k-points) and 10 s (32 k-points, spin-polarised) on 4 vCPUs (AMD EPYC).", "r²SCAN+rVV10 relaxation (8 atoms, 75 k-points, 5 steps): 11 s on 4 vCPUs (AMD EPYC).", "r²SCAN+rVV10 relaxation (8 atoms, 144 k-points, 3 steps): 7 s on 16 vCPUs (AMD EPYC).", "r²SCAN+rVV10 single point with band energies (8 atoms, 75 k-points, bands at 57 k-points): 7 s on 16 vCPUs (AMD EPYC).", "r²SCAN+rVV10 single point with band energies (8 atoms, 75 k-points, bands at 37 k-points): 12 s on 4 vCPUs (AMD EPYC).", "r²SCAN+rVV10+SOC single point with band energies, 2 runs (8 atoms, 48 k-points): 9 s (bands at 10 k-points) and 9 s (with a search for the band edges over many further k-points) on 16 vCPUs (AMD EPYC).", "Together these used 11 vCPU-minutes."]}}